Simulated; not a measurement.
{"formula": "CaAuSb", "space_group": "R3m", "property": "orbital make-up of the electronic states", "method": {"name": "r²SCAN+rVV10, with Löwdin's projections of the states", "program": "our DFT code", "known_error": "In our tests on 61 crystals, our DFT code and VASP agreed within 0.05 eV on a centre and 1 point on a share nine times in ten, but another choice of orbitals often changes a share by 10 to 60% of itself, and typically moves a centre by 0.1 eV, or by 0.3 for an early metal's d and 0.7 for a metal's p."}, "notes": ["Our DFT code projects the states on free atoms' orbitals, made orthogonal by Löwdin's method, and our own script averages over energy, so counts and shares are approximate.", "A shell's centre is the mean energy of the middle 80% of its filled states, over all its element's atoms, and its marks are the means around their 10% and 90% points. Its count includes its share of the bonds, so a formally empty shell has one too.", "Energies are from the Fermi level, and states are counted down to −12 eV, or −17 for Sb 5s and Sb 5p. A shell may have gaps between its marks, so its centre is a mean and needn't be a level. Weight in a distant band can pull a mark far out, and the centre too.", "Densities of states are of both spins, and are converged to about 5%, except beside narrow peaks and in dips. Those at the Fermi level are averaged over about 0.1 eV, so beside a steep edge they take in its tail.", "The rest of the states lies in shells that aren't named, such as most elements' outer s, or in no orbital, as between the atoms. Most metals' empty p shells aren't projected on, so their neighbours' counts and shares take in part of that weight.", "The empty d shell of Ca is projected on for the shares, and not for the counts.", "The d shell of Ca is wide enough to take in part of the neighbours' states, so its weight at the Fermi level can be too high.", "These states are calculated without spin–orbit coupling, which would split Au 5d and Sb 5p."], "values": {"filled_shells": {"Au 5d": {"electrons_per_atom": 9.8, "centre_eV": -5.24, "lower_mark_eV": -6.1, "upper_mark_eV": -4.0}, "Sb 5s": {"electrons_per_atom": 1.8, "centre_eV": -9.77, "lower_mark_eV": -11.0, "upper_mark_eV": -4.3}, "Sb 5p": {"electrons_per_atom": 4.3, "centre_eV": -3.01, "lower_mark_eV": -6.2, "upper_mark_eV": -0.9}}, "states_at_the_fermi_level_per_eV_per_atom": 0.17, "mean_states_per_eV_per_atom_in_ranges_from_the_fermi_level": {"−1.5 to 0 eV": 0.35, "−0.3 to 0 eV": 0.12, "0 to 0.3 eV": 0.22, "0 to 1.5 eV": 0.34}, "shares_at_the_fermi_level_percent": {"Ca 3d": 33, "Sb 5p": 29, "Au 5d": 6, "Sb 5s": 1, "the rest": 30}, "states_at_the_fermi_level_per_eV_per_atom_of_its_element": {"Ca 3d": 0.17, "Au 5d": 0.032, "Sb 5s": 0.007, "Sb 5p": 0.15}}, "structure": {"cell": {"a": 4.633, "c": 24.812}, "sites": [["Ca", "3a", 0, 0, 0], ["Ca", "3a", 0, 0, 0.1643], ["Au", "3a", 0, 0, 0.2827], ["Au", "3a", 0, 0, 0.7579], ["Sb", "3a", 0, 0, 0.409], ["Sb", "3a", 0, 0, 0.582]], "relaxed_in": "r²SCAN+rVV10", "starting_structure": "a calculated one from the Alexandria database"}, "ground_state": {"method": "r²SCAN+rVV10", "program": "our DFT code", "energy_above_hull_meV_per_atom": 57, "magnetic_order": "none"}, "notes_on_the_results": {"notes": ["Within 1.5 eV of the Fermi level the density of states, per eV and atom and averaged over about 0.1 eV, is highest (0.59) at the lower end of that range. Within 1.5 eV of the Fermi level it is lowest (0.096) at −0.20 eV.", "The remaining notes are on the crystal's structure and ground state.", "The crystal lies 57 meV per atom above another structure of this formula, one from OQMD in space group P6_3mc.", "Another structure of this formula, a measured one (COD 1510062) in space group P6_3/mmc, lies 46 meV per atom below the crystal."]}, "run_times": {"this_property": ["Our DFT code, r²SCAN+rVV10 single point with density of states, 2 runs (6 atoms, 9×9×9 k-mesh, 17×17×17 k-mesh for the density of states): 48 to 68 s each on 16 vCPUs (Intel Xeon).", "Of these, the runs added for the analysis of the shells (methods run: r²SCAN+rVV10) used 13 vCPU-minutes.", "Of these, the runs added for the analysis of the Fermi level (methods run: r²SCAN+rVV10) used 18 vCPU-minutes.", "A calculation may also rest on runs that weren't added for it."]}}